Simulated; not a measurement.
{"formula": "Y3Zn4Sn2", "space_group": "C2/m", "property": "optical response and colour of a metal", "method": {"name": "r²SCAN", "program": "dft", "known_error": "In our tests on 21 metals, its reflectance near 633 nm missed the measured one by 4 percentage points in the median, but by 19 to 28 in copper, TiN and AuAl₂, and in an earlier test by 38 in VN."}, "notes": ["The spectrum is that of independent particles, without local fields or spin–orbit coupling. The free electrons' damping isn't calculated, but taken as 0.1 eV. The transitions between bands are smeared by 0.1 eV, and their lifetimes, which would smooth peaks and dips, are left out.", "A reflectance is a flat surface's at normal incidence, and the colour is that of its mirror reflection in daylight. They and ε are means over polarisations. The film is free-standing and has that mean ε, and the sunlight is AM1.5G. The sphere is far smaller than the wavelength, and a value for a range is a mean over photon energy.", "The lowest plasmon is taken as the first energy at which ε₁ rises through zero with an ε₂ under 2, or under 5 if that zero is sharp. The strongest peak of energy loss can lie far higher. Over 8 eV ε₁ often grazes zero, so the plasmon can be many eV wide, and another zero could have counted. Its energy hasn't been tested against measurement."], "values": {"unscreened_plasma_energy_of_free_electrons_eV": 2.87, "least_unscreened_plasma_energy_over_polarisations_eV": 2.09, "polarisation_of_plasmon_and_onset": "in the direction in which the crystal conducts best", "lowest_plasmon_eV": 13.57, "interband_onset_eV": null, "reflectance_percent": {"450 nm": 46, "550 nm": 48, "633 nm": 52, "650 nm": 52}, "permittivity_at_633_nm": {"ε1": 1.1, "ε2": 18}, "interband_ε2": {"0.5 eV": 41, "0.75 eV": 20, "1 eV": 23, "1.25 eV": 29, "1.5 eV": 24, "2 eV": 18, "3 eV": 13, "5 eV": 8.9}, "colour_CIELAB": {"L*": 75, "a*": 2, "b*": 3, "C*": 4}, "sunlight_absorbed_by_an_opaque_piece_percent": 48, "daylight_through_a_10_nm_film_percent": 28, "width_of_hyperbolic_range_eV": 0.0, "absorption_of_a_small_sphere_in_water_um2_per_um3": {"400 to 700 nm": 15, "700 to 1350 nm": 5.2}, "mean_interband_ε2_from_800_to_2500_nm": 25}, "structure": {"cell": {"a": 11.042, "b": 4.448, "c": 8.557, "beta": 109.63}, "sites": [["Y", "2a", 0, 0, 0], ["Y", "4i", 0.3304, 0, 0.3337], ["Zn", "4i", 0.0156, 0, 0.3628], ["Zn", "4i", 0.2476, 0, 0.9309], ["Sn", "4i", 0.3857, 0, 0.7226]], "relaxed_in": "r²SCAN", "starting_structure": "a calculated one from the Alexandria database"}, "ground_state": {"method": "r²SCAN", "program": "dft", "energy_above_hull_meV_per_atom": 19, "magnetic_order": "none"}, "notes_on_the_results": {"notes": ["The free electrons' plasma energy is 2.87 eV (3.4 at 7° from a, 3.0 along b and 2.1 nearly perpendicular to the ab plane). The plasmon is given for light polarised in the direction in which the crystal conducts best. That polarisation's ε₁ first rises through zero at 0.71 eV, but with an ε₂ of 23 that is too damped to count as a plasmon. The lowest zero that is sharp, or has little loss, is the plasmon at 13.57 eV.", "Up to 8 eV, the mean ε₂ of the transitions between bands has a local peak of 29 at 1.2 eV. For light polarised in the direction in which the crystal conducts best, the ε₂ of the transitions between bands is already over 1 at 0.3 eV, the lowest energy that is looked at, so no onset is given. A clear window, in which it stays under 1 just above the plasmon, is looked for only where the plasmon lies under 5 eV.", "At 633 nm, by axis, ε is −2.9 + 19i at 49° from c, 1.1 + 19i along b and 5.1 + 17i at 29° from a. Depending on the polarisation, the reflectance runs from 47 to 56%, a contrast of 9 points.", "The absorption of a small sphere of it in water has no strong, clear peak between 0.5 and 5 eV, but rises to 61 μm² per μm³ by 5 eV. The sphere's plasmon needs ε₁ near −3.5 and a small ε₂.", "From 2.64 eV to 3.99 eV, ε₁ is negative for one polarisation and positive for another, and that is the widest of several such stretches. But to count as hyperbolic it has to be larger in size than ε₂ in both, and no such range is 0.05 eV wide. Within that stretch it comes nearest at 3.68 eV, where ε is −1.9 + 10i at 53° from a and 3.6 + 15i at 33° from c."]}, "run_times": {"this_property": ["r²SCAN single point with independent-particle optics (9 atoms, 375 k-points, 128 bands, k·p interpolation between the k-points): 41 s on 16 vCPUs (AMD EPYC)."]}}